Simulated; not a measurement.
{"formula": "ZnS", "space_group": "P6_3mc", "property": "point defect", "of": {"defect": "Li on Zn's site", "site": ["Zn", "2b", "1/3", "2/3", 0.1001]}, "method": {"name": "DD-RSH-CAM supercell at one k-point, with the atoms held where r²SCAN left them after a search in PBEsol, and corrected for its size", "program": "VASP 6.6.1, with our DFT code for the band gap and the permittivities, and pydefect 0.10.1 for the correction", "known_error": "Four deep acceptors' levels were 0.4 to 1.2 eV deeper than measured."}, "notes": ["Charges from +1 to −1 were calculated, in a supercell of 180 atoms whose images lie 11.4 Å apart. There, at one mean-value k-point, away from Γ, VASP relaxed eleven defect structures with PBEsol, and then, with r²SCAN, the best at each charge that the defect held. A relaxation stops, often at its first step in the second functional, once it is predicted to gain under 4 meV more in the first or 8 meV in the second, and that gain is counted. One that runs out of steps may have up to 50 meV left. The size correction (after Kumagai and Oba) uses a static permittivity of 8.5 to 8.6 by axis. Of three sites it is on the one that is lowest at a charge of −1, by 0.01 and 0.01 eV in PBEsol. Its other charges were started only there, and on another site its levels may differ. Of the five sites that Zn has, only three were calculated.", "The exact exchange is cut off at 9.4 Å, the radius of a sphere of the supercell's volume, but the nearest images lie only 11.4 Å apart. A bond's or an ion's electrons spread over an Å or two, so they partly exchange with their own copies, which lowers the valence band, and can put a level in DD-RSH-CAM too high in the gap by perhaps 0.2 eV.", "The remaining notes are on the crystal's structure and ground state.", "The gap in r²SCAN is typically 20 to 30% too narrow, by our tests."], "caution": "Some of these results are doubtful; see the notes after them.", "values": {"stable_charges": null, "transition_levels": null}, "structure": {"cell": {"a": 3.811, "c": 31.137}, "sites": [["Zn", "2a", 0, 0, 0], ["Zn", "2a", 0, 0, 0.2002], ["Zn", "2b", "1/3", "2/3", 0.1001], ["Zn", "2b", "1/3", "2/3", 0.4001], ["Zn", "2b", "1/3", "2/3", 0.8001], ["S", "2a", 0, 0, 0.0749], ["S", "2a", 0, 0, 0.2751], ["S", "2b", "1/3", "2/3", 0.1752], ["S", "2b", "1/3", "2/3", 0.475], ["S", "2b", "1/3", "2/3", 0.8751]], "relaxed_in": "r²SCAN", "starting_structure": "a measured one from the Crystallography Open Database"}, "ground_state": {"method": "r²SCAN", "program": "our DFT code", "energy_above_hull_meV_per_atom": 0, "magnetic_order": "none"}, "notes_on_the_results": {"notes": ["VASP then ran DD-RSH-CAM on three of the defect's structures and on the perfect cell, with the atoms held. Those are the states that were stable in r²SCAN or might become so, and the hybrid hasn't tested any other charge. The valence-band top is the perfect cell's highest level, moved by r²SCAN's step from its k-point to the true top, and the gap of 4.1 eV is DD-RSH-CAM's by our DFT code. DD-RSH-CAM's share of exact exchange falls from 100% at short range to 18% at long range, which is the inverse of the crystal's electronic permittivity, and is half way between at 0.4 Å.", "Its levels in DD-RSH-CAM aren't settled, since the exact exchange reaches too far for a supercell of this shape.", "Counting from the valence-band top, the study from r²SCAN's energies, in HSE06's gap of 3.4 eV, has (0/−1) not settled.", "These further numbers aren't settled. By DD-RSH-CAM's own states, at +1, 0 and −1, (+1/−1) lies 0.66 eV above the valence-band top.", "Another form of this crystal is 1 meV per atom lower, so this one may be unstable to a distortion that this supercell can't hold."]}, "run_times": {"this_property": ["Our DFT code, r²SCAN DFPT permittivity and Born charges with their ground state (20 atoms, 49 k-points, further k-points of its own for the field's response): 33 s on 16 vCPUs (AMD EPYC).", "Our DFT code, RPA@r²SCAN dielectric matrix at one q-point with its ground state (20 atoms, 4 k-points, 1,633 empty bands, 150 eV screening cutoff): 81 s on 16 vCPUs (Intel Xeon).", "Our DFT code, DD-RSH-CAM single point (20 atoms, 36 k-points): 80 s on 16 vCPUs (AMD EPYC).", "Our DFT code, r²SCAN single point (20 atoms, 36 k-points): 9 s on 4 vCPUs (AMD EPYC).", "Our DFT code, HSE06 single point (20 atoms, 36 k-points): 36 s on 16 vCPUs (AMD EPYC).", "Our DFT code, r²SCAN single point with band energies (20 atoms, 64 k-points, bands at 4 k-points): 15 s on 4 vCPUs (AMD EPYC).", "Our DFT code, r²SCAN DFPT Γ-point phonons, permittivity and Born charges with their ground state (20 atoms, 49 k-points, further k-points of its own for the field's response): 92 s on 16 vCPUs (AMD EPYC).", "pydefect, finite-size charge corrections, 19 runs: 2 to 6 s each on 4 vCPUs, summing to 70 s.", "Its runs, timed or not, include those on the perfect crystal, and the semilocal search for the defect's structures."]}}